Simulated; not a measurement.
{"material": "amorphous SiO₂/largely crystalline HfO₂ with an oxide layer of 75% Ta and 25% Mg", "family": "dipole layers between amorphous silica and largely crystalline hafnia", "design": {"dopant": "Mg", "codopant": "Ta", "share": 75}, "added_cations_1e14_per_cm2": {"Mg": 1.81, "Ta": 5.44}, "method": "Learned potentials made this structure. NEP89 quenched the two films, and PET-MAD relaxed them, and then, with every mass set to 25 u, melted the middle of the stack at 5000 K, held it at 3200 K for 4.5 ps, cooled it to 1400 K in 9 ps and then to 100 K, and relaxed it. r²SCAN at 500 eV (PAW, Γ point, dipole correction) then relaxed it for up to 12 steps, towards 0.12 eV/Å. Atoms tagged 0 stayed where the potentials put them, and those tagged 2 moved as one body. The undoped stacks' and crystalline oxides' values were calculated beforehand in the DFT code, with the same PAW files. A threshold shift is the vacuum step of a blank, which is the same stack with a layer of HfO₂, less this stack's.", "check_against_measurements": "This method missed its check: for six elements, differences between mean shifts were 0.32 V off, where 0.25 was allowed and predicting no change gives 0.44. That supports a large change's direction, and not its size. The other quantities are unchecked.", "limits": "There is no silicon channel, gate metal or fixed charge, and the layer was put at the interface by hand. The potentials have no explicit long-range electrostatics. PET-MAD's energies favour large dipoles more than r²SCAN's do, so it probably exaggerates differences between layers. The slab's free faces can set its gap. The melt's height is fixed by an assumed volume for each oxide, which the added thickness mostly repeats.", "note": "This is one small glass. Its step scatters from glass to glass by 0.6 to 1.2 V, depending on the layer, so only the mean of many is a prediction. A state's shares are as the DFT code divides it among the atoms, and another division would give other shares.", "zero_of_the_shifts": "The blank only adds HfO₂ to HfO₂, which should shift nothing, yet its vacuum step lies 0.26 ± 0.05 V from that of the stack with no layer, for an unknown cause. So the zero of these shifts is unsure by about that much, and those from the blank were mostly more negative than the measured ones. This layer's mean shift is negative from the blank and positive from the stack with no layer, so the calculation doesn't show which way it moves a threshold.", "threshold_shift_of_all_cells_V": {"mean": -0.148, "standard_error": 0.067, "cells": 127, "mean_from_the_stack_with_no_layer": 0.116}, "r2SCAN": {"vacuum_step_hafnia_less_silica_eV": -0.945, "slab_gap_eV": 3.747, "highest_filled_state_shares": {"Si": 0.0, "O": 0.96, "Hf": 0.04, "Ta": 0.0, "Mg": 0.0}, "lowest_empty_state_shares": {"Si": 0.0, "O": 0.36, "Hf": 0.04, "Ta": 0.6, "Mg": 0.0}, "threshold_shift_V": -0.838, "largest_force_left_eV_per_angstrom": 0.067, "dopants": {"Mg": {"effective_coordination_number": 3.9, "oxygen_bond_angstrom": 1.956, "share_of_its_oxygens_on_Si": 0.5, "share_of_its_oxygens_on_Hf": 0.5}, "Ta": {"effective_coordination_number": 4.71, "oxygen_bond_angstrom": 1.928, "share_of_its_oxygens_on_Si": 0.17, "share_of_its_oxygens_on_Hf": 0.61}}, "Si_O_Si_bridges": 44, "oxygens_on_one_Si": 8, "O_O_bonds": 0}, "structure_from_the_learned_potentials": {"cell_angstrom": [10.5, 10.5, 30.0], "elements": "Si Si Si O O Si O Si O O O O O Si O Si O Si O O O Si O O Si O O O O O Si Si Si O Si Si O Si O O O O Si O Si O O O O O Si Si O O O Si Si O O O Si O O Si O O O O O O O O O O Hf O Hf Hf Hf O O Hf O O O O O O Hf Hf O Hf Hf O O Hf Hf O O Hf Hf Hf O O O Hf O Hf O Hf Hf O O O O O Hf O O Hf O O O O O O O O O O Hf O O O O O Hf O O Hf O O O Hf Ta O O O O Ta O O O Ta Ta O O Mg O O Ta O O O Ta O Mg O O", "tags": "0111111110000101010111011111001000110011111001111100000000010000100101112111222211211221122121221212212121112212111211221111212112112221212222211111111111111111111111111", "positions_angstrom": [[6.223, 4.49, 6.84], [5.702, 4.404, 9.775], [8.053, 2.871, 10.815], [1.224, 3.146, 13.398], [9.5, 9.034, 12.636], [2.581, 5.306, 10.238], [1.25, 4.699, 9.538], [9.48, 10.056, 13.888], [0.029, 7.35, 10.924], [4.187, 0.811, 6.189], [7.568, 8.087, 6.291], [6.368, 3.982, 8.368], [7.666, 4.291, 6.092], [5.329, 7.776, 12.791], [9.73, 7.758, 7.772], [4.231, 1.304, 12.295], [4.166, 2.169, 8.384], [6.758, 10.371, 12.698], [9.373, 4.705, 8.026], [8.148, 2.757, 12.417], [3.335, 0.187, 13.021], [2.692, 9.191, 13.06], [4.89, 8.663, 6.644], [9.401, 9.357, 15.315], [9.268, 7.541, 11.95], [6.462, 5.726, 10.241], [7.963, 7.663, 10.975], [6.934, 10.223, 11.122], [3.679, 10.112, 8.483], [10.27, 10.38, 7.5], [7.473, 0.137, 9.633], [9.988, 9.17, 8.514], [6.169, 7.696, 7.1], [6.127, 0.39, 8.665], [6.592, 7.309, 10.235], [2.58, 3.895, 13.002], [9.416, 6.224, 5.743], [9.2, 7.764, 6.237], [9.384, 3.68, 10.302], [2.463, 4.964, 11.815], [6.188, 9.041, 13.342], [1.956, 8.998, 14.495], [1.379, 8.081, 10.416], [8.571, 9.499, 9.191], [10.389, 3.931, 9.039], [5.361, 7.825, 11.175], [8.227, 1.531, 9.895], [6.429, 3.271, 10.704], [2.479, 6.929, 10.028], [7.986, 0.353, 13.651], [9.216, 4.729, 6.396], [3.746, 9.859, 6.863], [6.428, 7.874, 8.724], [5.076, 3.48, 6.234], [2.205, 9.547, 6.322], [0.645, 10.102, 6.166], [0.906, 2.618, 6.497], [0.977, 9.071, 9.134], [0.717, 1.18, 5.695], [4.071, 4.7, 9.794], [3.995, 2.358, 6.763], [5.842, 6.102, 6.802], [2.51, 2.918, 6.371], [4.596, 0.791, 9.146], [4.364, 0.958, 10.728], [0.59, 2.769, 8.117], [10.373, 3.712, 5.82], [1.931, 8.983, 11.66], [10.183, 8.895, 5.471], [5.875, 6.489, 13.551], [5.752, 1.18, 12.992], [3.74, 2.798, 12.582], [9.753, 4.613, 22.706], [6.9, 8.025, 18.289], [7.368, 2.49, 14.202], [0.877, 0.618, 20.948], [1.004, 0.478, 22.999], [6.253, 8.386, 24.096], [2.749, 3.14, 24.099], [6.253, 9.86, 22.707], [4.59, 5.552, 20.933], [9.906, 3.981, 20.531], [6.252, 1.888, 22.514], [9.404, 2.367, 19.459], [6.762, 9.735, 16.216], [4.501, 1.843, 24.472], [1.003, 1.848, 24.472], [3.658, 1.484, 18.167], [6.024, 4.065, 20.425], [9.752, 3.142, 24.099], [2.754, 9.863, 22.713], [10.182, 7.265, 19.928], [6.25, 3.138, 24.098], [3.823, 10.308, 16.157], [1.003, 7.096, 24.472], [9.756, 8.391, 24.1], [3.016, 8.559, 20.754], [2.753, 1.89, 22.513], [8.118, 4.307, 17.148], [4.502, 0.476, 22.998], [4.5, 5.725, 22.992], [6.276, 3.794, 17.277], [6.256, 7.136, 22.51], [3.123, 6.979, 19.418], [7.998, 1.843, 24.47], [6.997, 9.227, 19.96], [9.924, 5.257, 19.028], [2.69, 1.662, 20.148], [8.004, 7.093, 24.465], [1.002, 5.73, 22.996], [5.075, 7.092, 18.657], [0.999, 4.29, 24.525], [7.962, 4.622, 20.91], [1.382, 3.319, 20.463], [4.509, 4.631, 16.425], [4.501, 4.284, 24.52], [8.464, 8.588, 16.897], [4.007, 3.223, 20.361], [9.759, 1.892, 22.515], [2.753, 8.389, 24.098], [1.858, 9.307, 17.387], [3.721, 0.008, 20.659], [8.374, 6.753, 15.951], [8.462, 7.985, 20.432], [8.001, 4.286, 24.521], [2.125, 6.518, 16.18], [9.755, 9.863, 22.712], [2.339, 2.566, 15.951], [6.068, 0.067, 18.681], [6.252, 4.61, 22.706], [2.748, 4.892, 20.19], [5.157, 8.361, 20.235], [4.504, 7.091, 24.465], [2.751, 7.14, 22.512], [9.763, 7.142, 22.513], [9.912, 7.445, 17.891], [8.001, 5.725, 22.994], [5.878, 5.276, 18.727], [2.75, 4.612, 22.71], [8.002, 0.475, 22.999], [4.505, 9.533, 24.523], [8.001, 9.535, 24.524], [1.005, 9.538, 24.529], [9.609, 5.512, 17.028], [5.552, 0.355, 16.956], [9.119, 9.986, 18.437], [0.511, 4.332, 16.037], [3.113, 4.702, 14.296], [6.357, 2.812, 18.942], [2.234, 0.812, 17.101], [1.111, 8.584, 20.302], [9.074, 2.682, 15.09], [4.41, 7.785, 16.879], [9.821, 0.617, 19.774], [2.53, 4.55, 16.364], [6.716, 4.261, 14.666], [6.176, 1.984, 16.102], [4.976, 5.115, 14.557], [0.915, 5.759, 20.92], [0.506, 0.975, 16.234], [2.748, 8.303, 16.149], [0.023, 0.789, 13.742], [2.487, 4.561, 18.199], [3.804, 8.016, 13.247], [0.388, 2.307, 14.933], [1.235, 1.088, 18.678], [7.702, 6.026, 14.235], [8.21, 0.265, 20.812], [9.071, 6.406, 13.012]]}, "structure_after_r2SCAN": {"cell_angstrom": [10.5, 10.5, 30.0], "elements": "Si Si Si O O Si O Si O O O O O Si O Si O Si O O O Si O O Si O O O O O Si Si Si O Si Si O Si O O O O Si O Si O O O O O Si Si O O O Si Si O O O Si O O Si O O O O O O O O O O Hf O Hf Hf Hf O O Hf O O O O O O Hf Hf O Hf Hf O O Hf Hf O O Hf Hf Hf O O O Hf O Hf O Hf Hf O O O O O Hf O O Hf O O O O O O O O O O Hf O O O O O Hf O O Hf O O O Hf Ta O O O O Ta O O O Ta Ta O O Mg O O Ta O O O Ta O Mg O O", "tags": "0111111110000101010111011111001000110011111001111100000000010000100101112111222211211221122121221212212121112212111211221111212112112221212222211111111111111111111111111", "positions_angstrom": [[6.223, 4.49, 6.84], [5.702, 4.384, 9.773], [8.056, 2.847, 10.788], [1.254, 3.044, 13.292], [9.542, 8.927, 12.548], [2.592, 5.282, 10.192], [1.251, 4.701, 9.499], [9.528, 9.953, 13.789], [0.043, 7.273, 10.825], [4.187, 0.811, 6.189], [7.568, 8.087, 6.291], [6.368, 3.982, 8.368], [7.666, 4.291, 6.092], [5.351, 7.701, 12.772], [9.73, 7.758, 7.772], [4.244, 1.23, 12.294], [4.166, 2.169, 8.384], [6.779, 10.293, 12.664], [9.373, 4.705, 8.026], [8.164, 2.669, 12.372], [3.333, 0.109, 12.993], [2.699, 9.108, 13.039], [4.89, 8.663, 6.644], [9.452, 9.243, 15.207], [9.29, 7.446, 11.864], [6.46, 5.701, 10.241], [7.968, 7.635, 10.928], [6.938, 10.188, 11.089], [3.679, 10.112, 8.483], [10.27, 10.38, 7.5], [7.472, 0.133, 9.614], [9.988, 9.17, 8.514], [6.169, 7.696, 7.1], [6.127, 0.39, 8.665], [6.586, 7.283, 10.22], [2.6, 3.825, 12.934], [9.416, 6.224, 5.743], [9.2, 7.764, 6.237], [9.388, 3.667, 10.294], [2.478, 4.904, 11.757], [6.23, 8.954, 13.303], [1.916, 8.872, 14.437], [1.391, 8.033, 10.369], [8.571, 9.499, 9.191], [10.389, 3.931, 9.039], [5.348, 7.791, 11.156], [8.225, 1.529, 9.846], [6.426, 3.248, 10.697], [2.505, 6.901, 9.965], [8.035, 0.257, 13.577], [9.216, 4.729, 6.396], [3.746, 9.859, 6.863], [6.428, 7.874, 8.724], [5.076, 3.48, 6.234], [2.205, 9.547, 6.322], [0.645, 10.102, 6.166], [0.906, 2.618, 6.497], [0.977, 9.071, 9.134], [0.717, 1.18, 5.695], [4.078, 4.681, 9.75], [3.995, 2.358, 6.763], [5.842, 6.102, 6.802], [2.51, 2.918, 6.371], [4.596, 0.791, 9.146], [4.364, 0.917, 10.722], [0.59, 2.769, 8.117], [10.373, 3.712, 5.82], [1.959, 8.885, 11.634], [10.183, 8.895, 5.471], [5.906, 6.384, 13.471], [5.763, 1.084, 12.982], [3.779, 2.735, 12.56], [9.823, 4.32, 22.549], [6.965, 7.826, 18.118], [7.411, 2.362, 14.162], [0.947, 0.343, 20.789], [1.074, 0.185, 22.842], [6.323, 8.094, 23.939], [2.819, 2.847, 23.941], [6.323, 9.568, 22.55], [4.658, 5.296, 20.79], [9.976, 3.746, 20.361], [6.322, 1.595, 22.356], [9.476, 2.14, 19.305], [6.809, 9.565, 16.089], [4.571, 1.551, 24.314], [1.072, 1.556, 24.314], [3.754, 1.276, 18.0], [6.094, 3.834, 20.273], [9.822, 2.849, 23.941], [2.824, 9.57, 22.556], [10.243, 7.016, 19.79], [6.319, 2.846, 23.941], [3.897, 10.096, 16.02], [1.073, 6.804, 24.315], [9.826, 8.098, 23.943], [3.091, 8.299, 20.604], [2.823, 1.598, 22.356], [8.18, 4.174, 17.007], [4.572, 0.184, 22.841], [4.57, 5.432, 22.834], [6.35, 3.628, 17.145], [6.326, 6.844, 22.352], [3.216, 6.722, 19.259], [8.068, 1.551, 24.312], [7.057, 8.999, 19.808], [10.006, 5.032, 18.866], [2.756, 1.422, 20.005], [8.073, 6.801, 24.308], [1.072, 5.437, 22.838], [5.148, 6.876, 18.476], [1.068, 3.998, 24.368], [8.038, 4.408, 20.758], [1.449, 3.063, 20.345], [4.551, 4.462, 16.334], [4.571, 3.992, 24.362], [8.527, 8.415, 16.762], [4.083, 2.97, 20.205], [9.828, 1.6, 22.358], [2.823, 8.096, 23.941], [1.97, 9.1, 17.303], [3.774, -0.248, 20.494], [8.471, 6.6, 15.798], [8.526, 7.758, 20.272], [8.071, 3.993, 24.364], [2.118, 6.329, 16.139], [9.825, 9.57, 22.554], [2.423, 2.396, 15.814], [6.121, -0.148, 18.554], [6.322, 4.318, 22.549], [2.818, 4.644, 20.067], [5.229, 8.113, 20.07], [4.574, 6.799, 24.308], [2.821, 6.847, 22.354], [9.833, 6.85, 22.355], [9.966, 7.254, 17.771], [8.071, 5.432, 22.837], [5.953, 5.072, 18.598], [2.819, 4.32, 22.553], [8.072, 0.182, 22.841], [4.575, 9.241, 24.366], [8.071, 9.242, 24.367], [1.075, 9.246, 24.371], [9.686, 5.352, 16.883], [5.606, 0.187, 16.839], [9.18, 9.788, 18.282], [0.565, 4.126, 15.903], [3.132, 4.636, 14.221], [6.454, 2.609, 18.783], [2.314, 0.61, 16.952], [1.191, 8.308, 20.16], [9.125, 2.522, 15.022], [4.477, 7.547, 16.684], [9.887, 0.391, 19.637], [2.579, 4.358, 16.263], [6.747, 4.137, 14.604], [6.252, 1.814, 15.989], [5.014, 5.008, 14.483], [0.987, 5.501, 20.764], [0.59, 0.804, 16.093], [2.792, 8.094, 16.027], [0.078, 0.672, 13.61], [2.52, 4.298, 18.095], [3.837, 7.954, 13.276], [0.441, 2.172, 14.829], [1.314, 0.885, 18.524], [7.749, 5.878, 14.113], [8.278, 0.02, 20.667], [9.1, 6.27, 12.878]]}, "run_times": ["melt and quench of 2 cells with the learned potential PET-MAD, 64 runs (169 atoms): 2,224 to 4,476 s each on 4 vCPUs (AMD EPYC, Intel Xeon).", "r²SCAN relaxation, 128 runs (169 atoms): 119 to 1,225 s each on 16 vCPUs (AMD EPYC, Intel Xeon).", "HSE06 single point, 4 runs (169 atoms): 440 to 830 s each on 16 vCPUs (AMD EPYC, Intel Xeon)."]}